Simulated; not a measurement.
{"property": "adsorption energy", "adsorbate": "Ti(OiPr)4", "adsorbate_name": "tetraisopropoxotitanium", "adsorbate_formula": "C12H28O4Ti", "surface": "bare cubic TaN(100), distorted", "series": ["Adsorption of compounds of Ti on bare cubic TaN(100), distorted, changing the ligands"], "definition": "The energy of the slab with one adsorbate, less those of the relaxed clean slab and the free adsorbate, so that a negative one means binding. It has no zero-point, thermal or spin–orbit term.", "method": "Plane-wave PAW DFT, with a dipole correction and Gaussian smearing of 0.2 eV, extrapolated to none. r²SCAN+rVV10 relaxed the slabs at a cutoff of 570 eV with a Γ-centred 3×3 mesh. rev-vdW-DF2 and vdW-DF2 each relaxed the lowest structure and its references again, with no search of its own (so a looser form may be lower in it) and with the slab scaled to its own lattice, at 510 eV (570 for vdW-DF2). The free adsorbate is in a box, at Γ with 0.01 eV of smearing, relaxed from a conformer that the learned potential OrbMol chose. The DFT code's cutoffs are the middle of a smooth edge, and its single points have its search for lower electronic states. The slab's runs have no spin, and that with the adsorbate was tested for a magnetic state.", "slab": "The slab was cut from the bulk crystal, with 3 atomic layers. The lowest is held at the bulk's places. The best arrangements from annealing with the learned potential PET-MAD-S were at most 0.01 eV lower in DFT. Its cell has 48 Ta and 48 N, and one adsorbate on one side, which is 0.65 per nm².", "search": "The learned potential PET-MAD with D3 and another learned potential proposed poses from 240 starts and 48 further moves. DFT took a few steps in 10 trials, and went on to relax 2. The search was for the whole molecule, and didn't look for its reactions, whose products may lie much lower. Starts were put in contact, so a barrier may lie between the gas and a structure here.", "known_errors": "Against 5 measured energies of small molecules on RuO₂, IrO₂ and TiN, r²SCAN+rVV10 failed our check. It missed them by 0.47 eV on average (41% of their mean), mostly binding too strongly. The other methods' errors in the energies were 31% in rev-vdW-DF2, 17% in vdW-DF2 and 36% in RPBE. None of those adsorbates had Ti. Against the RPA on its own structures, on Cu, Ru, Mo and TiN, r²SCAN+rVV10 bound molecules more strongly by 0.42 eV on average (44%, in 38 cases), and atoms and radicals by 0.45 eV (12%, in 17). rev-vdW-DF2 did so by 21% and 13%. In 70 random cases, two searches that were at least as thorough as this one differed by over 0.05 eV in five (by up to 1.2 eV, or about 50%), and in a sixth only one of them found a minimum with the molecule whole. So a lower structure is missed in a few per cent or more. In 25 cases, 1.3 to 2 times the area moved the energy by 0.02 eV on average (1%), and 0.19 at most. On ten metallic faces two more held layers moved CO's and O's energies by 0.06 eV on average (2%), and by 0.13 at most. ", "notes": ["Real cubic TaN has vacancies. This perfect, thin slab distorts, which lifts one top N in four and lowers the energy by about 0.17 eV for each top Ta. That pattern is this cell's, not a measured one, and an adsorbate can change it.", "The energies here count from a higher, metastable form."], "adsorption_energy_eV": {"r²SCAN+rVV10": -5.35, "rev-vdW-DF2": -4.61, "vdW-DF2": -3.7}, "agreement": "The 3 functionals agree on the sign. They span 1.65 eV, or 31% of r²SCAN+rVV10's value.", "log10_of_the_desorption_rate_per_s": {"about": "Only an estimate, which takes the binding energy for the barrier. Its prefactor of 1e16 per second is assumed, and could be off by two or three powers of ten. Each 0.1 eV of error in the energy is about another, and r²SCAN+rVV10 mostly binds too strongly, so the true rate is probably higher, and may lie outside the range. A reaction may come first.", "150 °C": {"r²SCAN+rVV10": -48, "range_over_the_functionals": [-48, -28]}, "300 °C": {"r²SCAN+rVV10": -31, "range_over_the_functionals": [-31, -17]}}, "in_r²SCAN+rVV10": {"geometry": {"about": "A bond here is a distance within 0.4 Å of the sum of two covalent radii, or 0.3 Å with H.", "binding": "Its Ti is bonded to 1 N of the surface; 4 of its O are each bonded to 1 Ta of the surface.", "bonds_to_the_surface": {"adsorbate Ti (which had bonds to 4 O) to surface N (which had bonds to 5 Ta)": {"ang": [2.0], "bond_index_ICOBI": [0.59]}, "adsorbate O (which had bonds to 1 C and 1 Ti) to surface Ta (which had 5 N among its neighbours)": {"ang": [2.08, 2.1, 2.11, 2.12], "bond_index_ICOBI": [0.54, 0.53, 0.5, 0.5]}}, "height_of_its_lowest_Ti_over_the_outermost_N_ang": 1.51, "its_most_changed_bonds_free_and_adsorbed_ang": {"Ti–O": [[1.801, 2.118], [1.806, 2.085], [1.796, 2.017], [1.814, 2.034]], "C–O": [[1.41, 1.435], [1.413, 1.437], [1.412, 1.432], [1.413, 1.429]]}, "largest_move_in_the_slab_but_for_H_ang": {"N": 0.62}, "shortest_distance_to_its_periodic_images_ang": 4.77}, "parts_of_the_energy_eV": {"straining_the_slab": 1.26, "straining_the_adsorbate": 4.43, "between_its_periodic_images_without_the_slab": -0.02, "joining_the_two_in_those_shapes": -11.02}, "rVV10's_term_within_the_whole_eV": -1.55, "bader_charges_e": {"net_on_the_adsorbate's_atoms": -1.03, "at_its_closest_bonds_before_and_after": {"adsorbate Ti (which had bonds to 4 O)": [2.27, 1.81], "surface N (which had bonds to 5 Ta)": [-1.67, -1.88], "adsorbate O (which had bonds to 1 C and 1 Ti)": [-1.16, -1.23], "surface Ta (which had 5 N among its neighbours)": [1.82, 1.97]}}, "dipole_of_the_free_adsorbate_debye": 1.78, "work_function_clean_and_covered_eV": [3.35, 2.45], "d_band_centre_of_the_clean_site_from_the_fermi_level_eV": {"Ta": 0.56}, "other_relaxed_structures": [{"binding": "3 of its O are each bonded to 1 Ta of the surface; its Ti is bonded to 1 N of the surface.", "closest_bonds": ["adsorbate O (which had bonds to 1 C and 1 Ti) to surface Ta (which had 5 N among its neighbours), 2.07 Å", "adsorbate O (which had bonds to 1 C and 1 Ti) to surface Ta (which had 5 N among its neighbours), 2.08 Å"], "energy_from_the_same_zero_eV": -4.55}], "structure": {"about": "In Å, from the slab's nearest atom, with z along the outward normal.", "cell_ang": [[12.409, 0.0, 0.0], [0.0, 12.409, 0.0], [0.0, 0.0, 29.0]], "adsorbate": ["Ti -0.29 0.00 1.98", "C -3.18 -2.99 3.32", "C -2.75 -1.54 3.15", "C -2.27 -0.97 4.48", "O -1.70 -1.43 2.18", "H -3.49 -3.41 2.37", "H -2.36 -3.59 3.72", "H -4.02 -3.05 4.02", "H -3.59 -0.94 2.78", "H -1.53 -1.63 4.94", "H -1.83 0.02 4.35", "H -3.11 -0.87 5.17", "C 3.12 -2.16 3.41", "C 1.73 -2.51 2.91", "C 0.76 -2.83 4.03", "O 1.23 -1.48 2.05", "H 3.77 -1.89 2.57", "H 3.09 -1.32 4.10", "H 3.57 -3.02 3.91", "H 1.82 -3.42 2.30", "H -0.22 -3.07 3.62", "H 1.13 -3.70 4.58", "H 0.67 -2.01 4.74", "C 1.61 0.92 4.39", "C 2.20 1.48 3.10", "C 2.69 2.90 3.34", "O 1.20 1.45 2.08", "H 2.39 0.76 5.13", "H 0.87 1.60 4.80", "H 1.14 -0.06 4.22", "H 3.03 0.85 2.77", "H 1.87 3.55 3.65", "H 3.15 3.32 2.45", "H 3.44 2.90 4.14", "C -1.39 2.90 4.06", "C -2.30 2.49 2.92", "C -3.69 2.09 3.39", "O -1.72 1.43 2.14", "H -1.80 3.78 4.56", "H -0.40 3.16 3.66", "H -1.28 2.10 4.80", "H -2.41 3.35 2.25", "H -4.21 2.97 3.79", "H -4.28 1.70 2.56", "H -3.65 1.33 4.17"], "nearest_atoms_of_the_slab": ["N 0.00 0.00 0.00", "Ta -1.70 1.43 0.06", "Ta -1.72 -1.44 0.08", "Ta 1.40 -1.66 -0.05", "Ta 1.39 1.68 -0.02", "N 2.93 3.17 0.10", "N -3.32 -3.11 0.01", "N -3.32 3.11 0.01", "N 2.93 -3.17 0.11", "Ta -4.97 1.66 -0.11", "Ta 1.24 -4.77 -0.10", "Ta 4.60 -1.62 -0.10", "Ta -1.61 4.79 -0.08", "N 2.98 0.01 0.02", "N -0.23 -3.13 0.15", "N -0.24 3.13 0.16", "N -3.38 0.00 0.00", "Ta -4.98 -4.56 -0.09", "Ta 4.58 4.57 -0.10", "N 6.00 -3.11 0.61", "N -6.40 3.11 0.60", "Ta -4.98 -1.66 -0.10", "Ta 4.61 1.63 -0.11", "Ta -1.61 -4.78 -0.08", "Ta 1.24 4.77 -0.10", "N -6.38 0.00 0.23", "N -3.29 -6.20 0.04", "Ta -4.98 4.56 -0.09"]}}, "as_the_other_functionals_relaxed_it": {"rev-vdW-DF2": {"lattice_longer_by_percent": 0.4, "bond_from_its_Ti_to_N_ang": 2.0}, "vdW-DF2": {"lattice_longer_by_percent": 2.9, "bond_from_its_Ti_to_N_ang": 2.04}}, "orbital_levels_from_the_vacuum_eV": {"about": "An empty level within 1.2 eV of the vacuum is left out.", "r²SCAN+rVV10": {"free_adsorbate": {"highest_filled": -6.15, "lowest_empty": -1.46}}}, "runs_below": "They are those on the slab with its adsorbate, and any that ran out of memory. The references' had like inputs, and are left out with their warnings. The first steps were stopped after six on purpose, which the DFT code can call a failure.", "run_times": ["run in the DFT code that needed more memory, 4 runs: 147 to 324 s each on 8 vCPUs (AMD EPYC).", "relaxations with a learned potential, and not DFT (141 atoms): 32 s on one shared H100.", "search for poses with the learned potential PET-MAD-S 1.6.0 and D3 (141 atoms): 3,047 s on 16 vCPUs (AMD EPYC).", "r²SCAN+rVV10 first steps from several poses in the DFT code, 3 runs (141 atoms): 1,315 to 3,775 s each on 16 vCPUs (AMD EPYC, Intel Xeon).", "r²SCAN+rVV10 relaxation, 2 runs (141 atoms): 1,716 to 2,893 s each on 16 vCPUs (AMD EPYC).", "r²SCAN+rVV10 single point (141 atoms): 4,393 s on 32 vCPUs (Intel Xeon).", "r²SCAN+rVV10 single point (141 atoms): 685 s on 16 vCPUs (AMD EPYC).", "run in the DFT code that needed more memory: 624 s on 16 vCPUs (AMD EPYC).", "rev-vdW-DF2 relaxation (141 atoms): 1,185 s on 16 vCPUs (AMD EPYC).", "rev-vdW-DF2 single point (141 atoms): 236 s on 16 vCPUs (AMD EPYC).", "vdW-DF2 relaxation (141 atoms): 1,399 s on 16 vCPUs (AMD EPYC).", "vdW-DF2 single point (141 atoms): 625 s on 16 vCPUs (Intel Xeon)."]}